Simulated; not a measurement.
{"formula": "Pb3BiV3O12", "space_group": "Cc", "property": "each d shell's own U and V, and the gap and moments with them", "method": {"name": "linear response for U and V, starting from the crystal as relaxed in r²SCAN", "program": "dft", "settings": {"element": "V"}, "run_in": "PBEsol+U+V", "as_run": ["The DFT code calculated U and V by linear response in PBEsol, without spin and with no atom moved, and repeated that until they were self-consistent."], "by_quantity": ["band gap: PBEsol with its own U and V"], "in_general": "U, the repulsion within a d shell, and V, that with the ligands' p shells, come from their occupations' response to shifted levels, self-consistently in PBEsol, on the ground state's structure and magnetic order. A U belongs to its functional and orbitals, here the 2+ ions'. Gaps missed measured ones by 0.7 eV on average. A 3d oxide's valence top can be falsely O p, as in LiCoO₂. The DFT code calculates the states, their responses and each U and V. Our own scripts take means, gaps and orbitals' shares from its outputs, and the middle of any V that it gives only as a range.", "caveats": ["U and V are calculated, but the orbitals on which they act were chosen here partly for giving gaps nearer to some measured ones, perhaps including this crystal's.", "The real crystal is cubic, with Pb and Bi mixed on one site. This is an ordered model of it."]}, "notes": ["The DFT code calculated U and V by linear response in PBEsol, without spin and with no atom moved, and repeated that until they were self-consistent."], "structure": {"cell": {"a": 10.793, "b": 15.259, "c": 9.339, "beta": 125.29}, "sites": [["Pb", "4a", 0, -0.0011, 0], ["Pb", "4a", 0.0828, 0.4217, 0.3463], ["Pb", "4a", 0.0958, 0.2506, 0.6848], ["Bi", "4a", 0.3375, 0.1646, 0.3456], ["V", "4a", 0.2526, 0.3719, 0.0987], ["V", "4a", 0.3135, 0.0628, 0.9693], ["V", "4a", 0.4429, 0.3104, 0.7148], ["O", "4a", 0.0514, 0.1165, 0.1912], ["O", "4a", 0.068, 0.3469, 0.9228], ["O", "4a", 0.1491, 0.0799, 0.7709], ["O", "4a", 0.2529, 0.3288, 0.5703], ["O", "4a", 0.2594, 0.4041, 0.2769], ["O", "4a", 0.2826, 0.0776, 0.1304], ["O", "4a", 0.3141, 0.4564, 0.037], ["O", "4a", 0.3626, 0.2798, 0.1536], ["O", "4a", 0.3806, 0.0427, 0.4876], ["O", "4a", 0.4449, 0.1335, 0.9941], ["O", "4a", 0.4794, 0.2067, 0.6742], ["O", "4a", 0.4879, 0.3211, 0.9214]], "relaxed_in": "r²SCAN", "starting_structure": "a calculated one from the Materials Project"}, "values": {"mean_U_by_linear_response_in_eV": 6.82, "mean_V_to_the_ligands_by_linear_response_in_eV": 1.65, "band_gap_by_PBEsol+U+V_in_eV": 3.35, "largest_moment_of_an_atom_by_PBEsol+U+V_in_μB": 0, "d_share_of_the_valence-band_top_by_PBEsol+U+V_in_%": 1}, "notes_on_the_results": {"notes": ["U: V1 6.82, V2 6.84 and V3 6.81 eV. V: V–O 1.65 eV at 1.69 Å and 1.64 eV at 1.74 Å, with 1.63 to 1.66 eV at lengths between.", "Raising the d levels of one V atom drives electrons out of its shell at 0.458 per eV with the potential held, and at 0.123 once the other electrons have responded. U is roughly the difference of those two rates' reciprocals.", "Occupations of the natural d orbitals, out of 1: V1, 3.11 electrons, 0.35 × 2, 0.33, 0.28, 0.25 of each spin; V2, 3.11 electrons, 0.35 × 2, 0.32, 0.28, 0.26 of each spin; V3, 3.11 electrons, 0.34 × 3, 0.28, 0.25 of each spin.", "Band gap: U and V give 3.35 eV, the same U alone gives 2.92 eV, and plain PBEsol gives 2.58 eV.", "Within 0.3 eV of the k-mesh's band edges, the valence band is 64% O p and 35% other orbitals, and the conduction band 43% V d, 8% O p and 48% other orbitals. Here d is counted on the 2+ ions' orbitals, and the other orbitals are all the rest, such as s bands and the other cations' empty shells."]}, "run_times": {"this_calculation": ["PBEsol+U+V self-consistent Hubbard parameters by DFPT with ground states and bands (38 atoms, 4 k-points, 4-point q-mesh): 40 min on 60 vCPUs (AMD EPYC)."]}}